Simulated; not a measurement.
{"formula": "Al2SiS", "space_group": "I-42d", "property": "Seebeck coefficient against doping and temperature", "of": {"carriers": "holes"}, "method": {"name": "Boltzmann equation at a constant relaxation time, on HSE06's bands with spin–orbit coupling, as our own script fitted them to its levels and r²SCAN's", "program": "The DFT code and BoltzTraP2 26.3.1", "known_error": "In our only tests with gaps over 1 eV in r²SCAN, on three oxides and TiCoSb, whose gaps reach 2.2 eV, it fell short of all 14 measured coefficients, typically by a third."}, "notes": ["BoltzTraP2 interpolated the bands from 309 k-points that symmetry leaves distinct, and misses further points near the edges by about 2 meV.", "Each mass is that of one parabolic band with as many holes and the same conductivity or Seebeck coefficient.", "The values without an axis are for grains of all orientations side by side.", "While one sign of carrier conducts, the coefficient depends on how the relaxation time changes with energy, and not on its length. The second set of values has scattering in proportion to the density of states, which in doped crystals missed measurements by more, nearly always falling short, and sometimes had the wrong sign.", "Doping only moves the Fermi level in the static crystal's bands, which is crude at 10²¹ per cm³. Phonon drag and polarons are left out, and whether the crystal can be so doped or so heated isn't calculated.", "The remaining notes are on the crystal's structure and ground state.", "The gap in r²SCAN is typically 20 to 30% too narrow, by our tests."], "caution": "Some of these results are doubtful; see the notes after them.", "values": {"net_doping_per_cm3": [1e+18, 1e+19, 1e+20, 1e+21], "seebeck_coefficient_microvolt_per_K": {"300 K": [597, 400, 219, 110], "600 K": [746, 548, 354, 185], "900 K": [811, 613, 416, 227]}, "seebeck_coefficient_with_scattering_by_density_of_states_microvolt_per_K": {"300 K": [514, 317, 132, -10], "600 K": [635, 437, 243, 82], "900 K": [718, 521, 325, 152]}, "seebeck_coefficient_by_axis_microvolt_per_K": {"a": {"300 K": [593, 396, 214, 106], "600 K": [740, 542, 349, 180], "900 K": [808, 610, 413, 226]}, "c": {"300 K": [604, 407, 227, 118], "600 K": [755, 557, 363, 192], "900 K": [814, 616, 419, 229]}}, "conductivity_over_relaxation_time_1e18_per_ohm_m_s": {"300 K": [0.042, 0.41, 3.9, 26], "600 K": [0.026, 0.26, 2.5, 21], "900 K": [0.02, 0.2, 2.0, 18]}, "conductivity_over_relaxation_time_by_axis_1e18_per_ohm_m_s": {"a": {"300 K": [0.04, 0.4, 3.8, 24], "600 K": [0.024, 0.24, 2.3, 19], "900 K": [0.018, 0.18, 1.8, 16]}, "c": {"300 K": [0.044, 0.44, 4.2, 30], "600 K": [0.03, 0.29, 2.9, 25], "900 K": [0.024, 0.24, 2.3, 22]}}, "undoped_seebeck_coefficient_microvolt_per_K": {"900 K": -506}, "undoped_seebeck_coefficient_with_scattering_by_density_of_states_microvolt_per_K": {"900 K": -943}, "undoped_seebeck_coefficient_by_axis_microvolt_per_K": {"a": {"900 K": -544}, "c": {"900 K": -441}}, "undoped_conductivity_over_relaxation_time_1e18_per_ohm_m_s": {"900 K": 0.00026}, "undoped_conductivity_over_relaxation_time_by_axis_1e18_per_ohm_m_s": {"a": {"900 K": 0.00025}, "c": {"900 K": 0.00028}}, "undoped_carriers_of_each_sign_per_cm3": {"900 K": 3200000000000000.0}, "fermi_level_below_the_valence_band_top_eV": {"300 K": [-0.11, -0.05, 0.02, 0.11], "600 K": [-0.31, -0.19, -0.07, 0.07], "900 K": [-0.53, -0.35, -0.17, 0.02]}, "conductivity_mass_in_electron_masses": {"300 K": [0.68, 0.68, 0.72, 1.1], "600 K": [1.1, 1.1, 1.1, 1.4], "900 K": [1.4, 1.4, 1.4, 1.6]}, "seebeck_mass_in_electron_masses": {"300 K": [2.2, 2.2, 2.4, 4.1], "600 K": [3.5, 3.5, 3.6, 4.2], "900 K": [3.9, 3.9, 3.9, 4.0]}, "highest_power_factor_over_relaxation_time_1e10_W_per_m_K2_s": {"300 K": 32, "600 K": 71, "900 K": 93}, "doping_at_that_power_factor_per_cm3": {"300 K": 1e+21, "600 K": 1e+21, "900 K": 1e+21}, "seebeck_coefficient_at_that_power_factor_microvolt_per_K": {"300 K": 110, "600 K": 185, "900 K": 227}, "gap_of_these_bands_eV": 1.75}, "structure": {"cell": {"a": 5.545, "c": 11.265}, "sites": [["Al", "8d", 0.2469, 0.25, 0.125], ["Si", "4a", 0, 0, 0], ["S", "4b", 0, 0, 0.5]], "relaxed_in": "r²SCAN", "starting_structure": "a calculated one from the Alexandria database"}, "ground_state": {"method": "r²SCAN", "program": "dft", "energy_above_hull_meV_per_atom": 77, "magnetic_order": "none"}, "notes_on_the_results": {"notes": ["The bands are r²SCAN's, corrected by a fit to HSE06's own levels at 54 k-points. Near the edges the fit misses a point that is left out of it by about 1 meV, on average.", "The bands have a gap of 1.75 eV, against a gap of 1.42 eV in r²SCAN with spin–orbit coupling.", "Within 0.3 eV of their top, the valence bands have maxima at a point near k = (0.36, 0.36, 0) (4 valleys), at the zone-boundary point k = (0.5, 0.5, 0) (2 valleys, in one spin–orbit branch, 0.08 eV lower), at a point near k = (0.32, 0, 0.46) (8 valleys, 0.10 eV lower) and at Γ (one valley, 0.27 eV lower). Here k is in the reciprocal axes of the conventional cell. Valleys with a barrier of under 15 meV between them count as one. Where the coupling parts the spins, a valley that is named for a point may lie beside it.", "The undoped values hang on the gap, and the coefficient above all on the assumption that electrons and holes have the same relaxation time. At 900 K they hold only for a perfect crystal, since a real one's defects can outnumber so few carriers. At 900 K the coefficient can be tens of μV/K off, since the sums count no state over 18 kT from the Fermi level. At 300 and 600 K the gap is too wide for the sums to give them.", "The highest power factor is sought among the dopings of 10¹⁷ to 10²¹ per cm³ that give the coefficient the carriers' own sign, and leave the Fermi level within 0.5 eV of the gap. At 300, 600 and 900 K it is still rising at one of those limits."]}, "run_times": {"this_property": ["r²SCAN+SOC single point with band energies, 3 runs (8 atoms, 75 k-points): from 5 s (bands at 30 k-points) to 22 s (bands at 153 k-points) on 16 vCPUs (AMD EPYC), summing to 48 s.", "r²SCAN+SOC single point with band energies, 3 runs (8 atoms, 75 k-points): from 11 s (bands at 8 k-points) to 11 s (bands at 11 k-points) on 4 vCPUs (AMD EPYC), summing to 33 s.", "Gaussian-process model of a hybrid's correction to the bands, 3 runs: 2 s each on 4 vCPUs (Intel Xeon), summing to 6 s.", "HSE06+SOC single point with band energies, 2 runs (8 atoms, 75 k-points, light settings): 57 s (bands at 23 k-points) and 58 s (bands at 19 k-points) on 16 vCPUs (AMD EPYC).", "BoltzTraP2, band interpolation and Boltzmann transport (8 atoms, 18 bands, 309 irreducible k-points): 14 s on 4 vCPUs (Intel Xeon).", "BoltzTraP2, band interpolation and search for valleys (8 atoms, 18 bands, 309 irreducible k-points): 13 s on 4 vCPUs (Intel Xeon).", "Together these used 48 vCPU-minutes."]}}